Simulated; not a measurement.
{"material": "amorphous Ho₀.₉Ca₀.₁O₁.₄₅ on GaN", "family": "amorphous insulators on GaN and silicon carbide", "design": {"channel": "GaN", "host": "Ho", "guest": "Ca", "share": 0.1, "nitrogen": 0}, "what": "one periodic stack of amorphous Ho₀.₉Ca₀.₁O₁.₄₅ and GaN(0001), with two interfaces", "formula": "Ca4Ga120Ho38H18N120O70", "method": "Quenched from the melt with the learned potential PET-MAD, and partly relaxed in r²SCAN (our DFT code) with the channel's inner planes held. The barriers use this stack's line-up, HSE06 edges for the channel, and dielectric-dependent PBE0 edges for the vibrating glass. The channel is two mirrored halves, whose backs are capped with hydrogen and face each other across a gap.", "check_against_measurements": {"summary": "Barriers for holes were compared with 18 photoemission values from three groups, mostly of simple oxides on GaN. A change of insulator within one group's values was 0.63 eV off, against 1.03 eV for predicting no change, but among the metal oxides alone it was hardly better than predicting no change. Barriers for electrons failed the same check (1.6 eV off, no better than no change), and oxynitrides, the interface's own dipole and the other properties are unchecked.", "properties": {"barrier for holes": {"bar": "missed, with an error in a change of 0.63 eV, where 0.5 was allowed and predicting no change gives 1.03", "least_change_taken_as_resolved": "0.65 eV"}}, "failed": {"barrier for electrons": "an error in a change of 1.63 eV, against a bar of 0.50 and 1.60 for predicting no change"}}, "known_limit": "Against 12 measured cases on GaN and SiC, ten of this method's conduction edges were within about 0.8 eV, as often high as low. MgO's was about 3 eV too low, and that of an oxide of Al and Ti 1.5 eV too high. So a change in the barrier for electrons between insulators was no better than predicting none. Where our DFT code holds a lanthanide's 4f shell in the core, it uses pslibrary's PAW files with an added f projector. That projector was set by agreement with VASP, so a repeat in VASP isn't wholly independent.", "caveats": ["The learned potential treated Ho as Y. DFT has Ho with its 4f shell in the core, so the edges leave out any 4f levels.", "By our own rule, a cell is partly crystallised if its cations' strongest Bragg peak is over half a perfect crystal's. Glassy ones have 0.15 to 0.4 of it, and some lie between.", "The hybrid's gaps of these glasses can miss those of real films by about 2 eV either way. Silica's is 9.9 eV against a measured 8.9 (Afanas'ev and Stesmans, 2000), and MgO's barriers on GaN are 2.3 eV for holes and 0.1 for electrons, against a measured 1.2 and 2.8 (Supardan and colleagues, 2019)."], "quench_ps": 13.8, "partly_crystallised": false, "strongest_bragg_peak_of_the_cations": 0.415, "barriers_ev": {"electrons": 1.357, "holes": 0.945}, "r2scan_gap_at_one_k_point_ev": 2.206, "largest_force_left_ev_angstrom": 0.109, "structure_from_learned_potential": {"lattice_angstrom": [[9.567, 5.524, 0.0], [-9.567, 5.524, 0.0], [0.0, 0.0, 46.055]], "sites_fractional": [["Ga", 0.9975, 0.4945, 0.6105], ["Ga", 0.1663, 0.8318, 0.6117], ["Ga", 0.9996, 0.9984, 0.6004], ["Ga", 0.1688, 0.3317, 0.6101], ["Ga", 0.3388, 0.6639, 0.6127], ["Ga", 0.3331, 0.1612, 0.6077], ["Ga", 0.5022, 0.4971, 0.6094], ["Ga", 0.6685, 0.8298, 0.6098], ["Ga", 0.499, 0.9957, 0.6095], ["Ga", 0.6609, 0.3229, 0.6094], ["Ga", 0.8286, 0.6571, 0.6088], ["Ga", 0.8373, 0.1649, 0.6071], ["N", 0.1673, 0.6644, 0.5982], ["N", 0.3312, 0.993, 0.5952], ["N", 0.1668, 0.1656, 0.5943], ["N", 0.3342, 0.4979, 0.596], ["N", 0.5008, 0.8294, 0.5961], ["N", 0.498, 0.3292, 0.5947], ["N", 0.667, 0.664, 0.595], ["N", 0.8318, 0.9949, 0.5935], ["N", 0.6667, 0.1598, 0.5949], ["N", 0.8316, 0.4921, 0.5954], ["N", 0.9994, 0.8291, 0.5961], ["N", 0.0043, 0.3338, 0.5952], ["Ga", 0.1675, 0.6661, 0.5543], ["Ga", 0.3332, 0.9985, 0.5529], ["Ga", 0.1688, 0.1691, 0.5516], ["Ga", 0.3338, 0.5006, 0.5536], ["Ga", 0.4995, 0.8323, 0.5536], ["Ga", 0.5005, 0.3336, 0.5527], ["Ga", 0.6663, 0.6663, 0.5529], ["Ga", 0.8308, 0.999, 0.5513], ["Ga", 0.666, 0.1658, 0.5528], ["Ga", 0.8332, 0.4981, 0.5531], ["Ga", 0.0003, 0.8305, 0.5522], ["Ga", 0.0012, 0.3343, 0.5529], ["N", 0.0, 0.5, 0.5389], ["N", 0.1667, 0.8333, 0.5389], ["N", 0.0, 0.0, 0.5389], ["N", 0.1667, 0.3333, 0.5389], ["N", 0.3333, 0.6667, 0.5389], ["N", 0.3333, 0.1667, 0.5389], ["N", 0.5, 0.5, 0.5389], ["N", 0.6667, 0.8333, 0.5389], ["N", 0.5, 0.0, 0.5389], ["N", 0.6667, 0.3333, 0.5389], ["N", 0.8333, 0.6667, 0.5389], ["N", 0.8333, 0.1667, 0.5389], ["Ga", 0.0, 0.5, 0.4964], ["Ga", 0.1667, 0.8333, 0.4964], ["Ga", 0.0, 0.0, 0.4964], ["Ga", 0.1667, 0.3333, 0.4964], ["Ga", 0.3333, 0.6667, 0.4964], ["Ga", 0.3333, 0.1667, 0.4964], ["Ga", 0.5, 0.5, 0.4964], ["Ga", 0.6667, 0.8333, 0.4964], ["Ga", 0.5, 0.0, 0.4964], ["Ga", 0.6667, 0.3333, 0.4964], ["Ga", 0.8333, 0.6667, 0.4964], ["Ga", 0.8333, 0.1667, 0.4964], ["N", 0.1667, 0.6667, 0.4825], ["N", 0.3333, 1.0, 0.4825], ["N", 0.1667, 0.1667, 0.4825], ["N", 0.3333, 0.5, 0.4825], ["N", 0.5, 0.8333, 0.4825], ["N", 0.5, 0.3333, 0.4825], ["N", 0.6667, 0.6667, 0.4825], ["N", 0.8333, 1.0, 0.4825], ["N", 0.6667, 0.1667, 0.4825], ["N", 0.8333, 0.5, 0.4825], ["N", 0.0, 0.8333, 0.4825], ["N", 1.0, 0.3333, 0.4825], ["Ga", 0.1667, 0.6667, 0.44], ["Ga", 0.3333, 1.0, 0.44], ["Ga", 0.1667, 0.1667, 0.44], ["Ga", 0.3333, 0.5, 0.44], ["Ga", 0.5, 0.8333, 0.44], ["Ga", 0.5, 0.3333, 0.44], ["Ga", 0.6667, 0.6667, 0.44], ["Ga", 0.8333, 1.0, 0.44], ["Ga", 0.6667, 0.1667, 0.44], ["Ga", 0.8333, 0.5, 0.44], ["Ga", 0.0, 0.8333, 0.44], ["Ga", 1.0, 0.3333, 0.44], ["N", 0.0, 0.5, 0.4261], ["N", 0.1667, 0.8333, 0.4261], ["N", 0.0, 0.0, 0.4261], ["N", 0.1667, 0.3333, 0.4261], ["N", 0.3333, 0.6667, 0.4261], ["N", 0.3333, 0.1667, 0.4261], ["N", 0.5, 0.5, 0.4261], ["N", 0.6667, 0.8333, 0.4261], ["N", 0.5, 0.0, 0.4261], ["N", 0.6667, 0.3333, 0.4261], ["N", 0.8333, 0.6667, 0.4261], ["N", 0.8333, 0.1667, 0.4261], ["Ga", 0.0, 0.5, 0.3837], ["Ga", 0.1667, 0.8333, 0.3837], ["Ga", 0.0, 0.0, 0.3837], ["Ga", 0.1667, 0.3333, 0.3837], ["Ga", 0.3333, 0.6667, 0.3837], ["Ga", 0.3333, 0.1667, 0.3837], ["Ga", 0.5, 0.5, 0.3837], ["Ga", 0.6667, 0.8333, 0.3837], ["Ga", 0.5, 0.0, 0.3837], ["Ga", 0.6667, 0.3333, 0.3837], ["Ga", 0.8333, 0.6667, 0.3837], ["Ga", 0.8333, 0.1667, 0.3837], ["N", 0.1667, 0.6667, 0.3698], ["N", 0.3333, 1.0, 0.3698], ["N", 0.1667, 0.1667, 0.3698], ["N", 0.3333, 0.5, 0.3698], ["N", 0.5, 0.8333, 0.3698], ["N", 0.5, 0.3333, 0.3698], ["N", 0.6667, 0.6667, 0.3698], ["N", 0.8333, 1.0, 0.3698], ["N", 0.6667, 0.1667, 0.3698], ["N", 0.8333, 0.5, 0.3698], ["N", 0.0, 0.8333, 0.3698], ["N", 1.0, 0.3333, 0.3698], ["H", 0.3333, 1.0, 0.3476], ["H", 0.1667, 0.1667, 0.3476], ["H", 0.3333, 0.5, 0.3476], ["H", 0.5, 0.8333, 0.3476], ["H", 0.6667, 0.6667, 0.3476], ["H", 0.6667, 0.1667, 0.3476], ["H", 0.8333, 0.5, 0.3476], ["H", 0.0, 0.8333, 0.3476], ["H", 1.0, 0.3333, 0.3476], ["Ga", 0.0023, 0.5008, 0.0095], ["Ga", 0.1532, 0.8308, 0.0021], ["Ga", 0.0017, 0.0124, 0.9975], ["Ga", 0.1702, 0.3389, 0.999], ["Ga", 0.3359, 0.6791, 0.9996], ["Ga", 0.342, 0.163, 0.0012], ["Ga", 0.4894, 0.4955, 0.9994], ["Ga", 0.6701, 0.8346, 0.9976], ["Ga", 0.506, 0.0027, 0.9979], ["Ga", 0.6673, 0.3423, 0.0001], ["Ga", 0.8306, 0.6715, 0.9972], ["Ga", 0.8322, 0.1828, 0.9978], ["N", 0.1663, 0.6705, 0.0155], ["N", 0.3323, 0.9911, 0.014], ["N", 0.174, 0.1719, 0.0127], ["N", 0.3294, 0.5081, 0.0139], ["N", 0.5065, 0.8393, 0.0134], ["N", 0.4998, 0.3354, 0.0149], ["N", 0.6622, 0.6629, 0.0128], ["N", 0.834, 0.0117, 0.0115], ["N", 0.6637, 0.1727, 0.0133], ["N", 0.8372, 0.5076, 0.0139], ["N", 0.9905, 0.8402, 0.0139], ["N", 0.0032, 0.3342, 0.0153], ["Ga", 0.1693, 0.6691, 0.0579], ["Ga", 0.3342, 0.9989, 0.0563], ["Ga", 0.1674, 0.1668, 0.0556], ["Ga", 0.3329, 0.501, 0.056], ["Ga", 0.5018, 0.8347, 0.0557], ["Ga", 0.4997, 0.3339, 0.0566], ["Ga", 0.6659, 0.6663, 0.0553], ["Ga", 0.8334, 0.0013, 0.0548], ["Ga", 0.666, 0.1668, 0.0558], ["Ga", 0.8315, 0.5013, 0.0571], ["Ga", 0.9976, 0.8343, 0.0561], ["Ga", 0.0004, 0.3305, 0.0576], ["N", 0.0, 0.5, 0.0703], ["N", 0.1667, 0.8333, 0.0703], ["N", 0.0, 0.0, 0.0703], ["N", 0.1667, 0.3333, 0.0703], ["N", 0.3333, 0.6667, 0.0703], ["N", 0.3333, 0.1667, 0.0703], ["N", 0.5, 0.5, 0.0703], ["N", 0.6667, 0.8333, 0.0703], ["N", 0.5, 0.0, 0.0703], ["N", 0.6667, 0.3333, 0.0703], ["N", 0.8333, 0.6667, 0.0703], ["N", 0.8333, 0.1667, 0.0703], ["Ga", 0.0, 0.5, 0.1128], ["Ga", 0.1667, 0.8333, 0.1128], ["Ga", 0.0, 0.0, 0.1128], ["Ga", 0.1667, 0.3333, 0.1128], ["Ga", 0.3333, 0.6667, 0.1128], ["Ga", 0.3333, 0.1667, 0.1128], ["Ga", 0.5, 0.5, 0.1128], ["Ga", 0.6667, 0.8333, 0.1128], ["Ga", 0.5, 0.0, 0.1128], ["Ga", 0.6667, 0.3333, 0.1128], ["Ga", 0.8333, 0.6667, 0.1128], ["Ga", 0.8333, 0.1667, 0.1128], ["N", 0.1667, 0.6667, 0.1267], ["N", 0.3333, 1.0, 0.1267], ["N", 0.1667, 0.1667, 0.1267], ["N", 0.3333, 0.5, 0.1267], ["N", 0.5, 0.8333, 0.1267], ["N", 0.5, 0.3333, 0.1267], ["N", 0.6667, 0.6667, 0.1267], ["N", 0.8333, 1.0, 0.1267], ["N", 0.6667, 0.1667, 0.1267], ["N", 0.8333, 0.5, 0.1267], ["N", 0.0, 0.8333, 0.1267], ["N", 1.0, 0.3333, 0.1267], ["Ga", 0.1667, 0.6667, 0.1692], ["Ga", 0.3333, 1.0, 0.1692], ["Ga", 0.1667, 0.1667, 0.1692], ["Ga", 0.3333, 0.5, 0.1692], ["Ga", 0.5, 0.8333, 0.1692], ["Ga", 0.5, 0.3333, 0.1692], ["Ga", 0.6667, 0.6667, 0.1692], ["Ga", 0.8333, 1.0, 0.1692], ["Ga", 0.6667, 0.1667, 0.1692], ["Ga", 0.8333, 0.5, 0.1692], ["Ga", 0.0, 0.8333, 0.1692], ["Ga", 1.0, 0.3333, 0.1692], ["N", 0.0, 0.5, 0.1831], ["N", 0.1667, 0.8333, 0.1831], ["N", 0.0, 0.0, 0.1831], ["N", 0.1667, 0.3333, 0.1831], ["N", 0.3333, 0.6667, 0.1831], ["N", 0.3333, 0.1667, 0.1831], ["N", 0.5, 0.5, 0.1831], ["N", 0.6667, 0.8333, 0.1831], ["N", 0.5, 0.0, 0.1831], ["N", 0.6667, 0.3333, 0.1831], ["N", 0.8333, 0.6667, 0.1831], ["N", 0.8333, 0.1667, 0.1831], ["Ga", 0.0, 0.5, 0.2256], ["Ga", 0.1667, 0.8333, 0.2256], ["Ga", 0.0, 0.0, 0.2256], ["Ga", 0.1667, 0.3333, 0.2256], ["Ga", 0.3333, 0.6667, 0.2256], ["Ga", 0.3333, 0.1667, 0.2256], ["Ga", 0.5, 0.5, 0.2256], ["Ga", 0.6667, 0.8333, 0.2256], ["Ga", 0.5, 0.0, 0.2256], ["Ga", 0.6667, 0.3333, 0.2256], ["Ga", 0.8333, 0.6667, 0.2256], ["Ga", 0.8333, 0.1667, 0.2256], ["N", 0.1667, 0.6667, 0.2395], ["N", 0.3333, 1.0, 0.2395], ["N", 0.1667, 0.1667, 0.2395], ["N", 0.3333, 0.5, 0.2395], ["N", 0.5, 0.8333, 0.2395], ["N", 0.5, 0.3333, 0.2395], ["N", 0.6667, 0.6667, 0.2395], ["N", 0.8333, 1.0, 0.2395], ["N", 0.6667, 0.1667, 0.2395], ["N", 0.8333, 0.5, 0.2395], ["N", 0.0, 0.8333, 0.2395], ["N", 1.0, 0.3333, 0.2395], ["H", 0.3333, 1.0, 0.2616], ["H", 0.1667, 0.1667, 0.2616], ["H", 0.3333, 0.5, 0.2616], ["H", 0.5, 0.8333, 0.2616], ["H", 0.6667, 0.6667, 0.2616], ["H", 0.6667, 0.1667, 0.2616], ["H", 0.8333, 0.5, 0.2616], ["H", 0.0, 0.8333, 0.2616], ["H", 1.0, 0.3333, 0.2616], ["O", 0.8637, 0.1528, 0.6457], ["O", 0.8081, 0.2164, 0.7], ["O", 0.1901, 0.8549, 0.8532], ["O", 0.8315, 0.6434, 0.648], ["O", 0.8486, 0.266, 0.9614], ["O", 0.7233, 0.7202, 0.764], ["Ho", 0.7867, 0.4582, 0.6743], ["Ho", 0.5669, 0.2182, 0.9325], ["O", 0.6799, 0.338, 0.8367], ["O", 0.9769, 0.6585, 0.704], ["O", 0.2892, 0.8367, 0.7091], ["O", 0.3707, 0.1337, 0.9624], ["Ho", 0.2584, 0.2155, 0.9378], ["O", 0.7956, 0.2558, 0.7927], ["O", 0.6803, 0.3872, 0.9615], ["O", 0.3242, 0.1599, 0.709], ["O", 0.1419, 0.3828, 0.8089], ["Ho", 0.9793, 0.8547, 0.9315], ["O", 0.376, 0.137, 0.8419], ["Ho", 0.2783, 0.6037, 0.8071], ["Ho", 0.2752, 0.2673, 0.8065], ["O", 0.5972, 0.8645, 0.7062], ["O", 0.3171, 0.6589, 0.7585], ["Ca", 0.6136, 0.5461, 0.9332], ["Ho", 0.1447, 0.6622, 0.8795], ["Ho", 0.4445, 0.9691, 0.8622], ["O", 0.262, 0.579, 0.8573], ["Ho", 0.2654, 0.4498, 0.7432], ["O", 0.411, 0.4616, 0.7104], ["O", 0.4989, 0.6742, 0.8145], ["Ho", 0.216, 0.9017, 0.805], ["O", 0.5059, 0.6549, 0.9103], ["O", 0.1118, 0.2093, 0.7629], ["O", 0.1333, 0.6763, 0.7976], ["O", 0.4105, 0.4288, 0.7741], ["O", 0.7406, 0.4356, 0.9033], ["O", 0.3096, 0.1401, 0.6468], ["O", 0.5464, 0.1455, 0.7505], ["O", 0.0981, 0.1313, 0.8356], ["Ho", 0.7679, 0.2629, 0.7444], ["Ho", 0.5181, 0.3378, 0.8667], ["Ho", 0.7733, 0.8893, 0.7342], ["O", 0.6565, 0.4179, 0.7775], ["O", 0.9581, 0.5262, 0.8528], ["Ho", 0.8293, 0.9939, 0.8629], ["O", 0.3281, 0.7149, 0.9607], ["Ca", 0.4786, 0.911, 0.7413], ["O", 0.3564, 0.8284, 0.9009], ["O", 0.3271, 0.1313, 0.78], ["O", 0.6439, 0.2991, 0.6483], ["O", 0.0221, 0.0434, 0.9573], ["Ho", 0.5481, 0.6692, 0.6799], ["Ho", 0.8076, 0.3164, 0.8723], ["O", 0.1301, 0.211, 0.8983], ["Ho", 0.9396, 0.1717, 0.8], ["Ho", 0.1388, 0.3402, 0.8602], ["O", 0.6796, 0.4025, 0.7167], ["Ho", 0.8911, 0.4905, 0.8055], ["O", 0.9788, 0.9777, 0.7108], ["Ho", 0.341, 0.0091, 0.6769], ["O", 0.2027, 0.0011, 0.9154], ["O", 0.9255, 0.4998, 0.7563], ["O", 0.1523, 0.3337, 0.959], ["Ho", 0.129, 0.6785, 0.7461], ["O", 0.7847, 0.0437, 0.9079], ["Ca", 0.3089, 0.5379, 0.937], ["O", 0.1349, 0.4855, 0.7085], ["Ho", 0.6318, 0.5861, 0.8015], ["O", 0.5262, 0.0096, 0.9562], ["Ho", 0.6807, 0.0259, 0.6714], ["O", 0.1745, 0.3183, 0.6503], ["O", 0.1078, 0.8565, 0.761], ["O", 0.6808, 0.8208, 0.9587], ["Ho", 0.5583, 0.1902, 0.8008], ["O", 0.0096, 0.4135, 0.9062], ["Ho", 0.8591, 0.6584, 0.8635], ["O", 0.6856, 0.8428, 0.6495], ["O", 0.9101, 0.2168, 0.8504], ["O", 0.8223, 0.9673, 0.8166], ["O", 0.6396, 0.5755, 0.8583], ["O", 0.109, 0.7999, 0.9634], ["Ho", 0.9427, 0.8073, 0.6797], ["O", 0.0001, 0.6855, 0.9077], ["Ho", 0.5866, 0.8753, 0.9254], ["Ho", 0.1631, 0.0372, 0.8703], ["O", 0.8312, 0.6628, 0.9568], ["O", 0.8479, 0.655, 0.8162], ["O", 0.4491, 0.3103, 0.9117], ["O", 0.5066, 0.4967, 0.6493], ["O", 0.4319, 0.452, 0.9616], ["Ho", 0.8941, 0.5039, 0.9374], ["O", 0.3626, 0.3926, 0.8479], ["O", 0.5916, 0.8841, 0.8602], ["O", 0.7435, 0.7031, 0.7031], ["O", 0.4936, 0.9935, 0.65], ["O", 0.9911, 0.479, 0.6521], ["Ho", 0.3473, 0.3192, 0.6725], ["O", 0.44, 0.9523, 0.8097], ["O", 0.7208, 0.0216, 0.7592], ["O", 0.1555, 0.8349, 0.6529], ["O", 0.9322, 0.8771, 0.8813], ["Ca", 0.6158, 0.8965, 0.8032], ["Ho", 0.9622, 0.2089, 0.9307], ["Ho", 0.8014, 0.5985, 0.7403], ["O", 0.3499, 0.6631, 0.6529], ["Ho", 0.0057, 0.3122, 0.6764], ["O", 0.5815, 0.1535, 0.8873], ["Ho", 0.3005, 0.8969, 0.941], ["Ho", 0.4845, 0.311, 0.743], ["Ho", 0.1797, 0.661, 0.6772], ["Ho", 0.1527, 0.053, 0.7422], ["Ho", 0.4873, 0.6448, 0.8631]]}, "structure_after_r2scan": {"lattice_angstrom": [[9.567, 5.524, 0.0], [-9.567, 5.524, 0.0], [0.0, 0.0, 46.055]], "sites_fractional": [["Ga", 0.9953, 0.4944, 0.6114], ["Ga", 0.1657, 0.8311, 0.6123], ["Ga", 0.9993, 0.9987, 0.601], ["Ga", 0.1664, 0.3307, 0.6109], ["Ga", 0.3372, 0.6628, 0.6133], ["Ga", 0.333, 0.1609, 0.6085], ["Ga", 0.5012, 0.4947, 0.6101], ["Ga", 0.6667, 0.8285, 0.6102], ["Ga", 0.4988, 0.9956, 0.6104], ["Ga", 0.6617, 0.3227, 0.6097], ["Ga", 0.8294, 0.66, 0.6084], ["Ga", 0.8349, 0.1638, 0.6077], ["N", 0.166, 0.6635, 0.5985], ["N", 0.331, 0.9928, 0.5958], ["N", 0.1671, 0.166, 0.5948], ["N", 0.3333, 0.4965, 0.5966], ["N", 0.4992, 0.8289, 0.5964], ["N", 0.4981, 0.3281, 0.595], ["N", 0.6649, 0.6627, 0.5952], ["N", 0.8309, 0.9944, 0.5939], ["N", 0.6654, 0.159, 0.5949], ["N", 0.8314, 0.4935, 0.5955], ["N", 0.0006, 0.8304, 0.5958], ["N", 0.0025, 0.3336, 0.5958], ["Ga", 0.1671, 0.6659, 0.5547], ["Ga", 0.3333, 0.9985, 0.5534], ["Ga", 0.1689, 0.1693, 0.552], ["Ga", 0.3337, 0.5004, 0.554], ["Ga", 0.4992, 0.8325, 0.5539], ["Ga", 0.5005, 0.3336, 0.553], ["Ga", 0.6658, 0.6661, 0.5531], ["Ga", 0.8307, 0.999, 0.5517], ["Ga", 0.6657, 0.1656, 0.553], ["Ga", 0.8332, 0.4982, 0.5533], ["Ga", 0.0006, 0.831, 0.5524], ["Ga", 0.0011, 0.3345, 0.5533], ["N", 0.0, 0.5, 0.5389], ["N", 0.1667, 0.8333, 0.5389], ["N", 0.0, 0.0, 0.5389], ["N", 0.1667, 0.3333, 0.5389], ["N", 0.3333, 0.6667, 0.5389], ["N", 0.3333, 0.1667, 0.5389], ["N", 0.5, 0.5, 0.5389], ["N", 0.6667, 0.8333, 0.5389], ["N", 0.5, 0.0, 0.5389], ["N", 0.6667, 0.3333, 0.5389], ["N", 0.8333, 0.6667, 0.5389], ["N", 0.8333, 0.1667, 0.5389], ["Ga", 0.0, 0.5, 0.4964], ["Ga", 0.1667, 0.8333, 0.4964], ["Ga", 0.0, 0.0, 0.4964], ["Ga", 0.1667, 0.3333, 0.4964], ["Ga", 0.3333, 0.6667, 0.4964], ["Ga", 0.3333, 0.1667, 0.4964], ["Ga", 0.5, 0.5, 0.4964], ["Ga", 0.6667, 0.8333, 0.4964], ["Ga", 0.5, 0.0, 0.4964], ["Ga", 0.6667, 0.3333, 0.4964], ["Ga", 0.8333, 0.6667, 0.4964], ["Ga", 0.8333, 0.1667, 0.4964], ["N", 0.1667, 0.6667, 0.4825], ["N", 0.3333, 1.0, 0.4825], ["N", 0.1667, 0.1667, 0.4825], ["N", 0.3333, 0.5, 0.4825], ["N", 0.5, 0.8333, 0.4825], ["N", 0.5, 0.3333, 0.4825], ["N", 0.6667, 0.6667, 0.4825], ["N", 0.8333, 1.0, 0.4825], ["N", 0.6667, 0.1667, 0.4825], ["N", 0.8333, 0.5, 0.4825], ["N", 0.0, 0.8333, 0.4825], ["N", 1.0, 0.3333, 0.4825], ["Ga", 0.1667, 0.6667, 0.44], ["Ga", 0.3333, 1.0, 0.44], ["Ga", 0.1667, 0.1667, 0.44], ["Ga", 0.3333, 0.5, 0.44], ["Ga", 0.5, 0.8333, 0.44], ["Ga", 0.5, 0.3333, 0.44], ["Ga", 0.6667, 0.6667, 0.44], ["Ga", 0.8333, 1.0, 0.44], ["Ga", 0.6667, 0.1667, 0.44], ["Ga", 0.8333, 0.5, 0.44], ["Ga", 0.0, 0.8333, 0.44], ["Ga", 1.0, 0.3333, 0.44], ["N", 0.0, 0.5, 0.4261], ["N", 0.1667, 0.8333, 0.4261], ["N", 0.0, 0.0, 0.4261], ["N", 0.1667, 0.3333, 0.4261], ["N", 0.3333, 0.6667, 0.4261], ["N", 0.3333, 0.1667, 0.4261], ["N", 0.5, 0.5, 0.4261], ["N", 0.6667, 0.8333, 0.4261], ["N", 0.5, 0.0, 0.4261], ["N", 0.6667, 0.3333, 0.4261], ["N", 0.8333, 0.6667, 0.4261], ["N", 0.8333, 0.1667, 0.4261], ["Ga", 0.0, 0.5, 0.3837], ["Ga", 0.1667, 0.8333, 0.3837], ["Ga", 0.0, 0.0, 0.3837], ["Ga", 0.1667, 0.3333, 0.3837], ["Ga", 0.3333, 0.6667, 0.3837], ["Ga", 0.3333, 0.1667, 0.3837], ["Ga", 0.5, 0.5, 0.3837], ["Ga", 0.6667, 0.8333, 0.3837], ["Ga", 0.5, 0.0, 0.3837], ["Ga", 0.6667, 0.3333, 0.3837], ["Ga", 0.8333, 0.6667, 0.3837], ["Ga", 0.8333, 0.1667, 0.3837], ["N", 0.1667, 0.6667, 0.3698], ["N", 0.3333, 1.0, 0.3698], ["N", 0.1667, 0.1667, 0.3698], ["N", 0.3333, 0.5, 0.3698], ["N", 0.5, 0.8333, 0.3698], ["N", 0.5, 0.3333, 0.3698], ["N", 0.6667, 0.6667, 0.3698], ["N", 0.8333, 1.0, 0.3698], ["N", 0.6667, 0.1667, 0.3698], ["N", 0.8333, 0.5, 0.3698], ["N", 0.0, 0.8333, 0.3698], ["N", 1.0, 0.3333, 0.3698], ["H", 0.3333, 1.0, 0.3476], ["H", 0.1667, 0.1667, 0.3476], ["H", 0.3333, 0.5, 0.3476], ["H", 0.5, 0.8333, 0.3476], ["H", 0.6667, 0.6667, 0.3476], ["H", 0.6667, 0.1667, 0.3476], ["H", 0.8333, 0.5, 0.3476], ["H", 0.0, 0.8333, 0.3476], ["H", 1.0, 0.3333, 0.3476], ["Ga", 0.0023, 0.5005, 0.0089], ["Ga", 0.153, 0.8307, 0.0016], ["Ga", 0.0023, 0.013, 0.997], ["Ga", 0.1714, 0.3389, 0.9988], ["Ga", 0.3357, 0.6802, 0.9995], ["Ga", 0.3422, 0.1634, 0.0008], ["Ga", 0.4916, 0.4972, 0.9983], ["Ga", 0.672, 0.8386, 0.9971], ["Ga", 0.507, 0.0034, 0.9975], ["Ga", 0.6667, 0.3422, 0.9999], ["Ga", 0.8299, 0.671, 0.9967], ["Ga", 0.8351, 0.1851, 0.9978], ["N", 0.1658, 0.671, 0.0153], ["N", 0.3329, 0.9917, 0.0136], ["N", 0.1747, 0.1718, 0.0125], ["N", 0.3314, 0.509, 0.0134], ["N", 0.5071, 0.8403, 0.0132], ["N", 0.4996, 0.3361, 0.0146], ["N", 0.6632, 0.6659, 0.0122], ["N", 0.8361, 0.0137, 0.0116], ["N", 0.6652, 0.1732, 0.0131], ["N", 0.837, 0.5077, 0.0138], ["N", 0.9905, 0.8402, 0.0134], ["N", 0.0053, 0.3353, 0.0154], ["Ga", 0.1691, 0.669, 0.0576], ["Ga", 0.3343, 0.9989, 0.056], ["Ga", 0.1675, 0.1668, 0.0554], ["Ga", 0.3332, 0.5012, 0.0556], ["Ga", 0.5021, 0.835, 0.0555], ["Ga", 0.4996, 0.3341, 0.0563], ["Ga", 0.6657, 0.6665, 0.0549], ["Ga", 0.8336, 0.0016, 0.0547], ["Ga", 0.6661, 0.1668, 0.0556], ["Ga", 0.8316, 0.5016, 0.0568], ["Ga", 0.9973, 0.8344, 0.0557], ["Ga", 0.0007, 0.3309, 0.0574], ["N", 0.0, 0.5, 0.0703], ["N", 0.1667, 0.8333, 0.0703], ["N", 0.0, 0.0, 0.0703], ["N", 0.1667, 0.3333, 0.0703], ["N", 0.3333, 0.6667, 0.0703], ["N", 0.3333, 0.1667, 0.0703], ["N", 0.5, 0.5, 0.0703], ["N", 0.6667, 0.8333, 0.0703], ["N", 0.5, 0.0, 0.0703], ["N", 0.6667, 0.3333, 0.0703], ["N", 0.8333, 0.6667, 0.0703], ["N", 0.8333, 0.1667, 0.0703], ["Ga", 0.0, 0.5, 0.1128], ["Ga", 0.1667, 0.8333, 0.1128], ["Ga", 0.0, 0.0, 0.1128], ["Ga", 0.1667, 0.3333, 0.1128], ["Ga", 0.3333, 0.6667, 0.1128], ["Ga", 0.3333, 0.1667, 0.1128], ["Ga", 0.5, 0.5, 0.1128], ["Ga", 0.6667, 0.8333, 0.1128], ["Ga", 0.5, 0.0, 0.1128], ["Ga", 0.6667, 0.3333, 0.1128], ["Ga", 0.8333, 0.6667, 0.1128], ["Ga", 0.8333, 0.1667, 0.1128], ["N", 0.1667, 0.6667, 0.1267], ["N", 0.3333, 1.0, 0.1267], ["N", 0.1667, 0.1667, 0.1267], ["N", 0.3333, 0.5, 0.1267], ["N", 0.5, 0.8333, 0.1267], ["N", 0.5, 0.3333, 0.1267], ["N", 0.6667, 0.6667, 0.1267], ["N", 0.8333, 1.0, 0.1267], ["N", 0.6667, 0.1667, 0.1267], ["N", 0.8333, 0.5, 0.1267], ["N", 0.0, 0.8333, 0.1267], ["N", 1.0, 0.3333, 0.1267], ["Ga", 0.1667, 0.6667, 0.1692], ["Ga", 0.3333, 1.0, 0.1692], ["Ga", 0.1667, 0.1667, 0.1692], ["Ga", 0.3333, 0.5, 0.1692], ["Ga", 0.5, 0.8333, 0.1692], ["Ga", 0.5, 0.3333, 0.1692], ["Ga", 0.6667, 0.6667, 0.1692], ["Ga", 0.8333, 1.0, 0.1692], ["Ga", 0.6667, 0.1667, 0.1692], ["Ga", 0.8333, 0.5, 0.1692], ["Ga", 0.0, 0.8333, 0.1692], ["Ga", 1.0, 0.3333, 0.1692], ["N", 0.0, 0.5, 0.1831], ["N", 0.1667, 0.8333, 0.1831], ["N", 0.0, 0.0, 0.1831], ["N", 0.1667, 0.3333, 0.1831], ["N", 0.3333, 0.6667, 0.1831], ["N", 0.3333, 0.1667, 0.1831], ["N", 0.5, 0.5, 0.1831], ["N", 0.6667, 0.8333, 0.1831], ["N", 0.5, 0.0, 0.1831], ["N", 0.6667, 0.3333, 0.1831], ["N", 0.8333, 0.6667, 0.1831], ["N", 0.8333, 0.1667, 0.1831], ["Ga", 0.0, 0.5, 0.2256], ["Ga", 0.1667, 0.8333, 0.2256], ["Ga", 0.0, 0.0, 0.2256], ["Ga", 0.1667, 0.3333, 0.2256], ["Ga", 0.3333, 0.6667, 0.2256], ["Ga", 0.3333, 0.1667, 0.2256], ["Ga", 0.5, 0.5, 0.2256], ["Ga", 0.6667, 0.8333, 0.2256], ["Ga", 0.5, 0.0, 0.2256], ["Ga", 0.6667, 0.3333, 0.2256], ["Ga", 0.8333, 0.6667, 0.2256], ["Ga", 0.8333, 0.1667, 0.2256], ["N", 0.1667, 0.6667, 0.2395], ["N", 0.3333, 1.0, 0.2395], ["N", 0.1667, 0.1667, 0.2395], ["N", 0.3333, 0.5, 0.2395], ["N", 0.5, 0.8333, 0.2395], ["N", 0.5, 0.3333, 0.2395], ["N", 0.6667, 0.6667, 0.2395], ["N", 0.8333, 1.0, 0.2395], ["N", 0.6667, 0.1667, 0.2395], ["N", 0.8333, 0.5, 0.2395], ["N", 0.0, 0.8333, 0.2395], ["N", 1.0, 0.3333, 0.2395], ["H", 0.3333, 1.0, 0.2616], ["H", 0.1667, 0.1667, 0.2616], ["H", 0.3333, 0.5, 0.2616], ["H", 0.5, 0.8333, 0.2616], ["H", 0.6667, 0.6667, 0.2616], ["H", 0.6667, 0.1667, 0.2616], ["H", 0.8333, 0.5, 0.2616], ["H", 0.0, 0.8333, 0.2616], ["H", 1.0, 0.3333, 0.2616], ["O", 0.8547, 0.1506, 0.6463], ["O", 0.8134, 0.1863, 0.7036], ["O", 0.1806, 0.8458, 0.8534], ["O", 0.8363, 0.6571, 0.6475], ["O", 0.8628, 0.2786, 0.9619], ["O", 0.7186, 0.7076, 0.7621], ["Ho", 0.7784, 0.4727, 0.6735], ["Ho", 0.5639, 0.2162, 0.9318], ["O", 0.6768, 0.3247, 0.8367], ["O", 0.9765, 0.6537, 0.7048], ["O", 0.2861, 0.8326, 0.7094], ["O", 0.3686, 0.1331, 0.9618], ["Ho", 0.2558, 0.2116, 0.9372], ["O", 0.7939, 0.2468, 0.7924], ["O", 0.6785, 0.381, 0.9613], ["O", 0.3187, 0.1554, 0.7093], ["O", 0.1503, 0.3818, 0.8093], ["Ho", 0.9788, 0.8506, 0.9316], ["O", 0.3682, 0.128, 0.8403], ["Ho", 0.2766, 0.6015, 0.8085], ["Ho", 0.2784, 0.2619, 0.8067], ["O", 0.594, 0.8511, 0.7067], ["O", 0.3093, 0.6464, 0.7597], ["Ca", 0.6121, 0.5418, 0.9288], ["Ho", 0.1356, 0.6493, 0.8805], ["Ho", 0.4367, 0.9579, 0.8626], ["O", 0.2643, 0.5761, 0.8581], ["Ho", 0.262, 0.4428, 0.7437], ["O", 0.4068, 0.4616, 0.7101], ["O", 0.5004, 0.6701, 0.8152], ["Ho", 0.218, 0.898, 0.8059], ["O", 0.5049, 0.665, 0.9107], ["O", 0.1128, 0.203, 0.7643], ["O", 0.1297, 0.6717, 0.7986], ["O", 0.4106, 0.4209, 0.7728], ["O", 0.7357, 0.4073, 0.9053], ["O", 0.3128, 0.1423, 0.6476], ["O", 0.5474, 0.139, 0.7503], ["O", 0.1033, 0.1351, 0.836], ["Ho", 0.7676, 0.255, 0.7448], ["Ho", 0.5167, 0.3281, 0.8667], ["Ho", 0.7695, 0.8819, 0.7344], ["O", 0.6528, 0.4068, 0.7772], ["O", 0.9485, 0.5195, 0.8534], ["Ho", 0.8314, 0.9985, 0.8642], ["O", 0.3239, 0.7158, 0.9608], ["Ca", 0.4775, 0.9023, 0.742], ["O", 0.3469, 0.8242, 0.9008], ["O", 0.3323, 0.1298, 0.7792], ["O", 0.655, 0.3034, 0.6484], ["O", 0.0219, 0.0419, 0.9567], ["Ho", 0.5473, 0.6617, 0.6806], ["Ho", 0.8028, 0.3057, 0.8726], ["O", 0.1289, 0.2084, 0.898], ["Ho", 0.9462, 0.1739, 0.8016], ["Ho", 0.145, 0.3379, 0.86], ["O", 0.6799, 0.3933, 0.7164], ["Ho", 0.8759, 0.4803, 0.8066], ["O", 0.9772, 0.965, 0.7131], ["Ho", 0.3389, 0.0058, 0.6774], ["O", 0.1989, 0.9974, 0.9152], ["O", 0.9219, 0.4945, 0.7574], ["O", 0.1577, 0.3329, 0.9587], ["Ho", 0.1257, 0.6723, 0.7482], ["O", 0.7837, 0.0662, 0.9067], ["Ca", 0.3115, 0.5421, 0.9368], ["O", 0.1306, 0.4805, 0.7089], ["Ho", 0.6166, 0.5751, 0.7975], ["O", 0.5258, 0.0106, 0.9556], ["Ho", 0.6774, 0.0155, 0.6724], ["O", 0.1641, 0.313, 0.6511], ["O", 0.1109, 0.8541, 0.7623], ["O", 0.6868, 0.8421, 0.958], ["Ho", 0.5541, 0.1805, 0.8005], ["O", 0.0188, 0.4202, 0.9066], ["Ho", 0.8577, 0.659, 0.8644], ["O", 0.6779, 0.8374, 0.6498], ["O", 0.9177, 0.2201, 0.8502], ["O", 0.827, 0.9708, 0.8182], ["O", 0.6402, 0.5658, 0.8715], ["O", 0.1088, 0.8013, 0.9628], ["Ho", 0.95, 0.8065, 0.6814], ["O", 0.9865, 0.6762, 0.907], ["Ho", 0.5892, 0.8854, 0.9244], ["Ho", 0.1595, 0.0301, 0.8702], ["O", 0.828, 0.6597, 0.9563], ["O", 0.8175, 0.6331, 0.818], ["O", 0.4449, 0.3044, 0.9109], ["O", 0.504, 0.4865, 0.6501], ["O", 0.4396, 0.4583, 0.9603], ["Ho", 0.8885, 0.4955, 0.938], ["O", 0.3759, 0.3956, 0.8462], ["O", 0.5931, 0.8818, 0.8615], ["O", 0.7432, 0.6899, 0.7017], ["O", 0.4943, 0.9947, 0.6509], ["O", 0.9837, 0.4811, 0.6532], ["Ho", 0.3362, 0.3151, 0.6735], ["O", 0.4365, 0.9436, 0.81], ["O", 0.7064, 0.0002, 0.7602], ["O", 0.1563, 0.8345, 0.6537], ["O", 0.9314, 0.879, 0.8813], ["Ca", 0.6185, 0.8947, 0.8051], ["Ho", 0.9682, 0.2165, 0.9305], ["Ho", 0.7998, 0.5873, 0.7396], ["O", 0.3443, 0.6583, 0.6534], ["Ho", 0.995, 0.3116, 0.6768], ["O", 0.5669, 0.1431, 0.8861], ["Ho", 0.3007, 0.898, 0.9408], ["Ho", 0.4832, 0.3003, 0.743], ["Ho", 0.1775, 0.6566, 0.6788], ["Ho", 0.1533, 0.0486, 0.7435], ["Ho", 0.4916, 0.6402, 0.8641]]}, "definitions": "The barrier for holes is the channel's valence edge less the insulator's, and that for electrons is the insulator's conduction edge less the channel's. By our own rule, the glass's valence edge passes over one filled level for every 20 anions, which in oxides usually puts it 0.2 to 0.7 eV under the highest, and with nitrogen can put it further. Its conduction edge passes over up to as many empty levels that are spread over fewer than ten atoms.", "run_times": ["r²SCAN and HSE06 on the channel's crystal in our DFT code (4 atoms): 11 s on 16 vCPUs (Intel Xeon).", "melt, quench and vibrations of the glass with PET-MAD, 6 runs (98 atoms): 780 to 1,859 s each on 4 vCPUs (AMD EPYC, Intel Xeon).", "r²SCAN relaxation of the glass in our DFT code, 6 runs (98 atoms): 123 to 684 s each on 16 vCPUs (AMD EPYC).", "levels of the glass in our DFT code, once with HSE06 and twice with dielectric-dependent PBE0, 6 runs (98 atoms): 219 to 588 s each on 16 vCPUs (AMD EPYC, Intel Xeon).", "melt and quench of the insulator on the channel with PET-MAD, 10 runs (280 atoms): 613 to 1,698 s each on 16 vCPUs (AMD EPYC, Intel Xeon).", "r²SCAN relaxation of the stack in our DFT code, 10 runs (370 atoms): 505 to 1,003 s each on 16 vCPUs (AMD EPYC, Intel Xeon)."]}